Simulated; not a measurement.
{"formula": "Cs2WCl4F2", "space_group": "C2/m", "property": "magnetic ground state among collinear orders", "method": {"name": "r²SCAN+U+rVV10 (U = 3 eV on W)", "program": "dft", "known_error": "On oxides and halides with a U in our tests, it told rightly whether a magnet has a net moment or is an antiferromagnet in 158 of 184, missed measured ordered moments by 0.3 μB on average, and gave an order to 10 of 11 that really have none. Its competing phases and elements may have used any of our builds. Put on one zero, their energies agreed within 0.13 meV per atom in nine of ten, but about one magnetic run in fifty ended in another state."}, "notes": ["The moments are spins alone, and a site's is that within a sphere whose radius is about 0.4 of its atom's shortest bond. That holds only a third to three quarters of a 4d or 5d ion's spin.", "The values with spin–orbit coupling rest on a further run, with no atom moved and the spins started along c. All the others leave it out.", "The magnetic orders were compared without spin–orbit coupling, which is strong on W, and can change which is lowest."], "caution": "Some of these results are doubtful; see the notes after them.", "structure": {"cell": {"a": 11.755, "b": 7.087, "c": 5.804, "beta": 100.88}, "sites": [["Cs", "4i", 0.3319, 0, 0.6709], ["W", "2a", 0, 0, 0], ["Cl", "8j", 0.093, 0.2409, 0.8063], ["F", "4i", 0.1325, 0, 0.2568]], "relaxed_in": "r²SCAN+U+rVV10 (U = 3 eV on W)", "starting_structure": "a calculated one from the Alexandria database"}, "values": {"magnetic_order": "antiferromagnetic", "kind_of_order_is_decided_in_this_method": true, "net_moment_μB_per_formula_unit": 0.0, "site_moments_μB": {"W": [0.87, -0.87]}, "with_spin_orbit": {"sizes_of_spin_moments_μB": {"W": 0.85}}, "without_it_on_the_same_k_points": {"sizes_of_spin_moments_μB": {"W": 0.87}}, "list_of_orders": [{"order": "the ground state's order (spins opposed in all of the W–W pairs at 5.80 Å and half at 6.86 Å)", "energy_meV_per_magnetic_atom": -1.8}, {"order": "spins opposed in none of the W–W pairs at 5.80 Å and half at 6.86 Å", "energy_meV_per_magnetic_atom": -1.6}, {"order": "spins opposed in all of the W–W pairs at 5.80 Å and none at 6.86 Å", "energy_meV_per_magnetic_atom": -0.2}, {"order": "spins opposed in all of the W–W pairs at 5.80 Å and all at 6.86 Å", "energy_meV_per_magnetic_atom": -0.1}, {"order": "parallel spins", "energy_meV_per_magnetic_atom": 0}]}, "ground_state": {"method": "r²SCAN+U+rVV10", "program": "dft", "energy_above_hull_meV_per_atom": 11}, "notes_on_the_results": {"notes": ["By their coarse meshes of k-points, the list's energies can be several meV off.", "Spins are opposed in all of the W–W pairs at 5.80 Å and in half at 6.86 Å. The spins form alternating (1 1 −1) layers, 4.4 Å apart.", "This is the lowest state found from seven collinear starts. The list's distances and energies, per W, are from rougher runs with fewer k-points, on the structure relaxed from parallel spins. With the full k-points, and relaxed only where that promised a gain, this state lies 1.8 meV per W below parallel spins. Relaxing this order promised next to no gain, so its structure is the one to which the parallel start relaxed. The list leaves out further states, from 0.0 up.", "The electrons with a U may settle in several states, and this is the lowest that a search found in this cell.", "The gap in r²SCAN+U+rVV10 may be too narrow, but a U on Mo or W can also open a gap in a crystal that is really a metal."]}}